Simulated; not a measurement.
{"formula": "Ca2PdAl3", "space_group": "R-3m", "property": "relaxed structure and formation energy", "method": {"name": "r²SCAN", "program": "dft", "known_error": "On alloys and other crystals with few anions or none in our tests, it missed measured formation enthalpies by 0.05 eV per atom and volumes by 1.5% on average. Its competing phases and elements may have used any of our builds. Put on one zero, their energies agreed within 0.13 meV per atom in nine of ten, but about one magnetic run in fifty ended in another state."}, "notes": ["A learned potential took the relaxation's first steps, and DFT finished it. No distortion of lower symmetry was looked for, except any that an order of spins or orbitals brings, so the crystal may be unstable against one.", "The hull is built from a list of measured and predicted phases of these elements, in the same method. Most of those were relaxed by a learned potential and then loosely by DFT, which in a few left the potential's cell as it was.", "In our tests the cohesive energies of 22 transition metals missed by 0.4 eV per atom on average, and a compound carries its elements' errors in proportion.", "The states at the Fermi level are averaged over about 0.1 eV.", "The formation energy is relative to fcc Ca, fcc Pd (ferromagnetic in r²SCAN, unlike the real metal; the moments lower that metal by about 10 meV per Pd atom) and fcc Al."], "structure": {"cell": {"a": 5.547, "c": 13.561}, "sites": [["Ca", "6c", 0, 0, 0.374], ["Pd", "3a", 0, 0, 0], ["Al", "9d", 0.5, 0, 0.5]], "relaxed_in": "r²SCAN", "before_relaxation": {"source": "a calculated one from the Alexandria database", "space_group": "R-3m", "cell": {"a": 5.582, "c": 13.604}, "sites": [["Ca", "6c", 0, 0, 0.3743], ["Pd", "3a", 0, 0, 0], ["Al", "9d", 0.5, 0, 0.5]]}}, "values": {"formation_energy_eV_per_atom": -0.564, "energy_above_hull_meV_per_atom": 34, "cohesive_energy_eV_per_atom": 3.74, "band_gap_eV": 0.0, "states_at_fermi_level_per_eV_per_atom": 0.47, "unenhanced_sommerfeld_coefficient_mJ_per_K2_per_mol_of_atoms": 1.11, "density_g_per_cm3": 3.69, "volume_Å3_per_atom": 20.07, "magnetic_order": "none", "dimensions_of_bonding": 3, "is_polar": false, "nearest_neighbours_Å": {"Pd–Al": 2.77, "Ca–Al": 3.24}, "neighbours": {"Ca": "9 Al (3 at 3.24 and 6 at 3.26 Å), 3 Pd at 3.25 Å and 4 Ca (3 at 3.39 and 1 at 3.42 Å)", "Pd": "6 Al at 2.77 Å and 6 Ca at 3.25 Å [icosahedron]", "Al": "2 Pd at 2.77 Å, 4 Al at 2.77 Å and 6 Ca (2 at 3.24 and 4 at 3.26 Å) [icosahedron]"}, "lowest_mixture_of_other_formulas": [{"formula": "CaPdAl2", "space_group": "Cmcm", "share_of_atoms": 0.667, "formation_energy_eV_per_atom": -0.702, "structure_is_by_analogy": true}, {"formula": "Ca4Al5", "space_group": "P6_3/mmc", "share_of_atoms": 0.268, "formation_energy_eV_per_atom": -0.315, "structure_is_by_analogy": true}, {"formula": "Ca8Al3", "space_group": "P-1", "share_of_atoms": 0.066, "formation_energy_eV_per_atom": -0.185, "structure_is_from": "the Materials Project"}], "energy_above_that_mixture_meV_per_atom": 1}, "notes_on_the_results": {"notes": ["The crystal lies 34 meV per atom above another structure of this formula, one from Alexandria in space group P6_3/mmc. That structure has a formation energy of −0.598 eV per atom and 20.1 Å³ per atom, and is listed with 12 atoms in its primitive cell. On its own mesh of k-points, that structure's gap is zero in r²SCAN.", "No lower state came from starting with parallel or opposed spins."]}, "run_times": {"relaxation_and_ground_state": ["The learned potential PET-MAD, first guess at the structure, which DFT may not use (6 atoms): 12 s on 4 vCPUs (Intel Xeon).", "r²SCAN single point, 9 runs: from 3 s (6 atoms, 7×7×7 k-mesh, light settings) to 11 s (12 atoms, 200 k-points, spin-polarised, light settings) on 4 vCPUs (AMD EPYC), summing to 52 s.", "r²SCAN single point, 2 runs (12 atoms, 200 k-points, spin-polarised, light settings): 11 to 15 s each on 16 vCPUs (Intel Xeon).", "r²SCAN relaxation (6 atoms, 7×7×7 k-mesh, 5 steps): 6 s on 4 vCPUs (AMD EPYC).", "r²SCAN single point with band energies (6 atoms, 7×7×7 k-mesh, bands at 189 k-points): 7 s on 4 vCPUs (Intel Xeon).", "Together these used 12 vCPU-minutes."]}}